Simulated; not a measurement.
{"formula": "K2BiInS4", "space_group": "P2/m", "property": "refractive index and optical absorption", "method": {"name": "r²SCAN with spin–orbit coupling, by independent particles, with the shift that would give HSE06's gap without the coupling, and without excitons, local fields or phonons", "program": "dft", "known_error": "In our tests it missed 15 measured gaps of compounds of Tl, Pb or Bi by 0.4 eV on average, mostly too low, and eight refractive indices were 4% too high."}, "notes": ["Each transition is smeared by 0.1 eV, which limits how well an onset is placed.", "The onsets share the error of HSE06's gap. In our tests on 150 semiconductors to which it gave 1 to 4 eV, HSE06 missed the measured gap by 0.3 eV on average, and was up to about 1 eV too narrow in ionic ones."], "caution": "The crystal's structure or ground state is in some doubt; see the notes after the results.", "structure": {"cell": {"a": 6.962, "b": 3.989, "c": 7.642, "beta": 107.45}, "sites": [["K", "1a", 0, 0, 0], ["K", "1e", 0.5, 0.5, 0], ["Bi", "1f", 0, 0.5, 0.5], ["In", "1g", 0.5, 0, 0.5], ["S", "2m", 0.2518, 0, 0.7089], ["S", "2n", 0.2805, 0.5, 0.2994]], "relaxed_in": "r²SCAN+rVV10", "starting_structure": "a calculated one from the Alexandria database"}, "values": {"refractive_index_at_long_wavelengths": 2.57, "electronic_permittivity": 6.6, "refractive_index_at_589_nm": 2.86, "refractive_index_at_589_nm_by_polarisation": {"nearly perpendicular to the ab plane": 2.63, "along b": 2.96, "at 3° from a": 2.97}, "birefringence_at_long_wavelengths": 0.23, "birefringence_at_589_nm": 0.343, "abbe_number": null, "onset_of_direct_absorption_at_1_per_μm_eV": 2.49, "onset_above_band_gap_eV": 0.38, "onset_of_direct_absorption_at_10_per_μm_eV": 2.75, "direct_absorption_at_589_nm_per_μm": 0, "efficiency_of_an_ideal_solar_cell_0.5_μm_thick_by_direct_absorption_percent": 10.4}, "ground_state": {"method": "r²SCAN+rVV10", "program": "dft", "energy_above_hull_meV_per_atom": 22, "magnetic_order": "none"}, "notes_on_the_results": {"notes": ["Every transition is moved up by 0.43 eV, which without the coupling would make the least direct gap 2.84 eV, as in HSE06. The coupling narrows r²SCAN's least direct gap by 0.38 eV, to 2.03 eV, which the shift makes 2.46 eV. It narrows r²SCAN's band gap by 0.03 eV, and the same change turns the 2.14 eV in HSE06 into 2.11 eV.", "Some polarisation reaches 1 per μm at 2.46 eV, and at 2.59 eV all of them do, a spread of 0.13 eV. The first polarisation lies nearly perpendicular to the bc plane and the last at 6° from c, 90° apart.", "Up to 9 eV, the mean ε₂, smoothed by 0.1 eV, has peaks of 7.1 at 3.7 eV, 8.0 at 4.4 eV, 9.3 at 5.4 eV and 5.8 at 7.6 eV.", "The mean index rises by 0.4083 from 656 to 486 nm, for an Abbe number of 4.6, which doesn't count, since the crystal absorbs at or near those wavelengths.", "Sunlight (AM1.5G) offers 12.3 mA/cm² above the band gap of 2.11 eV, of which a film 500 nm thick on a mirror, with no reflection at its front, absorbs 6.3 by direct transitions. With only the radiative loss of a perfect absorber with that gap, a film's efficiency would be 10.4%. With so indirect a gap a real film also absorbs with a phonon's help, as silicon does, and could be far more efficient.", "Without the coupling, by the same functional and shift, absorption would reach 1 per μm at 2.88 eV, which is 0.74 eV above its band gap of 2.14 eV; the spread between polarisations would be 0.29 eV; the index at 589 nm would be 2.70; a film's efficiency would be 4.1%.", "The remaining notes are on the crystal's structure and ground state.", "Spin–orbit coupling narrows the gap in r²SCAN+rVV10 little, if at all. In our tests on such compounds of Pb, Bi or Po, that gap was typically 20 to 30% narrower than HSE06's, which may itself be too wide."]}, "run_times": {"this_property": ["r²SCAN single point, 2 runs (8 atoms): 5 s (50 k-points) and 19 s (200 k-points) on 4 vCPUs.", "r²SCAN single point with band energies, 3 runs (8 atoms, 50 k-points): from 12 s (bands at 17 k-points) to 25 s (bands at 117 k-points) on 4 vCPUs (Intel Xeon), summing to 55 s.", "HSE06 single point with band energies (8 atoms, 50 k-points, bands at 8 k-points): 24 s on 16 vCPUs (Intel Xeon).", "r²SCAN+SOC single point with band energies (8 atoms, 50 k-points, with a search for the band edges over many further k-points): 12 s on 16 vCPUs (Intel Xeon).", "r²SCAN+SOC single point with independent-particle optics (8 atoms, 96 k-points, 2,592-point k-mesh for the optics, 146 bands): 7.6 min on 16 vCPUs (Intel Xeon).", "r²SCAN single point with independent-particle optics (8 atoms, 96 k-points, 2,592-point k-mesh for the optics, 73 bands): 58 s on 16 vCPUs (Intel Xeon).", "r²SCAN single point with independent-particle optics (8 atoms, 80 k-points, 73 bands, k·p interpolation between the k-points): 54 s on 4 vCPUs (Intel Xeon).", "Together these used 2.6 vCPU-hours."]}}